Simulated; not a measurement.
{"formula": "Ba2Mg3GaGe4", "space_group": "P-4m2", "property": "optical response and colour of a metal", "method": {"name": "r²SCAN", "program": "dft", "known_error": "In our tests on 21 metals, its reflectance near 633 nm missed the measured one by 4 percentage points in the median, but by 19 to 28 in copper, TiN and AuAl₂, and in an earlier test by 38 in VN."}, "notes": ["The spectrum is that of independent particles, without local fields or spin–orbit coupling. The free electrons' damping isn't calculated, but taken as 0.1 eV. The transitions between bands are smeared by 0.1 eV, and their lifetimes, which would smooth peaks and dips, are left out.", "A reflectance is a flat surface's at normal incidence, and the colour is that of its mirror reflection in daylight. They and ε are means over polarisations. The film is free-standing and has that mean ε, and the sunlight is AM1.5G. The sphere is far smaller than the wavelength, and a value for a range is a mean over photon energy.", "The lowest plasmon is taken as the first energy at which ε₁ rises through zero with an ε₂ under 2, or under 5 if that zero is sharp. The strongest peak of energy loss can lie far higher. Over 8 eV ε₁ often grazes zero, so the plasmon can be many eV wide, and another zero could have counted. Its energy hasn't been tested against measurement."], "values": {"unscreened_plasma_energy_of_free_electrons_eV": 4.38, "least_unscreened_plasma_energy_over_polarisations_eV": 0.47, "polarisation_of_plasmon_and_onset": "across c", "lowest_plasmon_eV": 11.95, "interband_onset_eV": null, "reflectance_percent": {"450 nm": 53, "550 nm": 49, "633 nm": 44, "650 nm": 43}, "permittivity_at_633_nm": {"ε1": 11, "ε2": 15}, "interband_ε2": {"0.5 eV": 14, "0.75 eV": 11, "1 eV": 11, "1.25 eV": 11, "1.5 eV": 10, "2 eV": 15, "3 eV": 19, "5 eV": 6.3}, "colour_CIELAB": {"L*": 75, "a*": -2, "b*": -4, "C*": 5}, "sunlight_absorbed_by_an_opaque_piece_percent": 47, "daylight_through_a_10_nm_film_percent": 23, "width_of_hyperbolic_range_eV": 0.75, "absorption_of_a_small_sphere_in_water_um2_per_um3": {"400 to 700 nm": 12, "700 to 1350 nm": 7.3}, "mean_interband_ε2_from_800_to_2500_nm": 11}, "structure": {"cell": {"a": 4.68, "c": 11.056}, "sites": [["Ba", "2g", 0, 0.5, 0.2534], ["Mg", "1a", 0, 0, 0], ["Mg", "2g", 0, 0.5, 0.6239], ["Ga", "1b", 0.5, 0.5, 0], ["Ge", "1c", 0.5, 0.5, 0.5], ["Ge", "1d", 0, 0, 0.5], ["Ge", "2g", 0, 0.5, 0.8699]], "relaxed_in": "r²SCAN", "starting_structure": "a calculated one from the Alexandria database"}, "ground_state": {"method": "r²SCAN", "program": "dft", "energy_above_hull_meV_per_atom": 57, "magnetic_order": "none"}, "notes_on_the_results": {"notes": ["The free electrons' plasma energy is 4.38 eV (5.4 across c and 0.5 along c). The plasmon is given for light polarised across c, where the crystal conducts best. That polarisation's ε₁ first rises through zero at 1.54 eV, but with an ε₂ of 10 that is too damped to count as a plasmon. The lowest zero that is sharp, or has little loss, is the plasmon at 11.95 eV.", "Up to 8 eV, the mean ε₂ of the transitions between bands has a local peak of 21 at 2.6 eV. For light polarised across c, the ε₂ of the transitions between bands is already over 1 at 0.3 eV, the lowest energy that is looked at, so no onset is given. A clear window, in which it stays under 1 just above the plasmon, is looked for only where the plasmon lies under 5 eV.", "At 633 nm, depending on the polarisation, it reflects 41% across c and 49% along c, a contrast of 8 points.", "Between 0.5 and 5 eV, a small sphere of it in water absorbs with its most prominent peak at 1.51 eV, where its cross-section for each volume is 11 μm² per μm³ and ε is −1.1 + 10i for the polarisation that absorbs most. By 5 eV that cross-section has risen further, to 81. The sphere's plasmon needs ε₁ near −3.5 and a small ε₂.", "From 0.3 eV, the lowest energy that is looked at, to 1.05 eV the crystal is hyperbolic: ε₁ is negative for one polarisation and positive for another, and in both larger in size than ε₂. The loss matters least at 0.52 eV, where ε is −99 + 37i across c and 23 + 5.3i along c. Its upper end is set by the negative ε₁, and just beyond it ε is −14 + 14i across c."]}, "run_times": {"this_property": ["r²SCAN single point with independent-particle optics (10 atoms, 256 k-points, 128-point k-mesh for the optics, 139 bands, k·p interpolation between the k-points): 1.9 min on 4 vCPUs (AMD EPYC)."]}}